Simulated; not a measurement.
{"formula": "C12H11Br4NO2", "space_group": "P2_1", "property": "band gap", "method": {"name": "HSE06, without phonons or spin–orbit coupling, but for the values that name the coupling", "program": "dft", "known_error": "In our tests on crystals of molecules or rare-gas atoms, HSE06's gap was 2 to 4.6 eV narrower than our G₀W₀'s and 3.8 narrower than one measured band gap, though 0.3 above one edge of absorption."}, "notes": ["HSE06's band edges were sought on its k-mesh, at points where the ground state's bands lie at or near their edges, and where its own levels pointed to a narrower gap. So a place that symmetry doesn't fix is usually taken from those bands, and is only rough.", "Coordinates of k are in the reciprocal axes of the conventional cell."], "structure": {"cell": {"a": 6.164, "b": 13.247, "c": 9.092, "beta": 106.71}, "sites": [["C", "2a", 0.006, 0, 0.2611], ["C", "2a", 0.1134, 0.3876, 0.3556], ["C", "2a", 0.1967, 0.0581, 0.2246], ["C", "2a", 0.205, 0.2053, 0.359], ["C", "2a", 0.2494, 0.0206, 0.0825], ["C", "2a", 0.2845, 0.3143, 0.3543], ["C", "2a", 0.3202, 0.7733, 0.4581], ["C", "2a", 0.3751, 0.1276, 0.4586], ["C", "2a", 0.3676, 0.7325, 0.3167], ["C", "2a", 0.3928, 0.6645, 0.4513], ["C", "2a", 0.4632, 0.3469, 0.2774], ["C", "2a", 0.4763, 0.8489, 0.5527], ["H", "2a", 0.0216, 0.5237, 0.6308], ["H", "2a", 0.0456, 0.9196, 0.2685], ["H", "2a", 0.0569, 0.2088, 0.4024], ["H", "2a", 0.0962, 0.0164, -0.0139], ["H", "2a", 0.1507, 0.5109, 0.831], ["H", "2a", 0.1429, 0.7864, 0.4489], ["H", "2a", 0.2621, 0.6074, 0.4385], ["H", "2a", 0.2953, 0.0927, 0.5395], ["H", "2a", 0.3224, 0.9451, 0.1036], ["H", "2a", 0.3701, 0.0709, 0.0533], ["H", "2a", 0.4687, 0.9228, 0.4996], ["O", "2a", 0.1427, 0.1637, 0.2093], ["O", "2a", 0.4004, 0.055, 0.3496], ["N", "2a", 0.0192, 0.9468, 0.6338], ["Br", "2a", 0.1197, 0.714, 0.1338], ["Br", "2a", 0.3619, 0.2737, 0.7341], ["Br", "2a", 0.3926, 0.7518, 0.8218], ["Br", "2a", 0.411, 0.4741, 0.171]], "relaxed_in": "r²SCAN+rVV10", "starting_structure": "a measured one from the Crystallography Open Database"}, "values": {"band_gap_eV": 5.07, "gap_type": "indirect", "valence_top_at": "near k = (0.41, 0, −0.64)", "conduction_bottom_at": "zone-boundary point k = (0.5, 0, 0)", "least_direct_gap_eV": 5.11, "least_direct_gap_at": "near k = (0.48, 0, −0.1)", "band_gap_with_spin_orbit_eV": 5.05}, "ground_state": {"method": "r²SCAN+rVV10", "program": "dft", "energy_above_hull_meV_per_atom": 377, "band_gap_eV": 3.92, "magnetic_order": "none"}, "notes_on_the_results": {"notes": ["At their nearest, the two edges' k-points lie 0.25 Å⁻¹ apart.", "The gap with spin–orbit coupling is HSE06's, less the 0.02 eV that the coupling takes from the gap in r²SCAN on this structure."]}, "run_times": {"this_property": ["HSE06 single point with band energies (60 atoms, 8 k-points, bands at 7 k-points): 68 s on 32 vCPUs (Intel Xeon).", "r²SCAN single point, 2 runs (60 atoms): 21 s (12 k-points) and 44 s (60 k-points) on 16 vCPUs (Intel Xeon).", "r²SCAN single point with band energies, 2 runs (60 atoms, 12 k-points): 56 s (bands at 51 k-points) and 66 s (bands at 69 k-points) on 16 vCPUs (Intel Xeon).", "r²SCAN+SOC single point with band energies (60 atoms, 12 k-points, with a search for the band edges over many further k-points): 6.0 min on 16 vCPUs (Intel Xeon).", "Together these used 3.0 vCPU-hours.", "Of these, the runs added for a study of the band edges with spin–orbit coupling (methods run: r²SCAN, r²SCAN+SOC) used 2.4 vCPU-hours.", "A calculation may also rest on runs that weren't added for it."]}}